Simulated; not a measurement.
{"formula": "Ba5Sr2Mg", "space_group": "Pmc2_1", "property": "magnetic ground state among collinear orders", "method": {"name": "r²SCAN", "program": "dft", "known_error": "On metals with no moment on V to Ni or in an f shell in our tests, it told rightly whether a magnet has a net moment or is an antiferromagnet in 4 of 7, gave moments to 7 of 18 that have no magnetic order, and made weak magnets' moments several times too large. Its competing phases and elements may have used any of our builds. Put on one zero, their energies agreed within 0.13 meV per atom in nine of ten, but about one magnetic run in fifty ended in another state."}, "notes": ["The moments are spins alone, and a site's is that within a sphere whose radius is about 0.4 of its atom's shortest bond.", "A label such as Ba3 counts that element's sites, in the structure's order."], "caution": "Some of these results are doubtful; see the notes after them.", "structure": {"cell": {"a": 4.511, "b": 10.477, "c": 19.749}, "sites": [["Ba", "2a", 0, 0.2187, 0], ["Ba", "2a", 0, 0.233, 0.4586], ["Ba", "2a", 0, 0.2481, 0.2254], ["Ba", "2b", 0.5, 0.0606, 0.832], ["Ba", "2b", 0.5, 0.4712, 0.6075], ["Sr", "2b", 0.5, 0.0677, 0.6238], ["Sr", "2b", 0.5, 0.4542, 0.8444], ["Mg", "2a", 0, 0.2828, 0.7249]], "relaxed_in": "r²SCAN", "starting_structure": "a calculated one from the Alexandria database"}, "values": {"magnetic_order": "antiferromagnetic", "kind_of_order_is_decided_in_this_method": true, "net_moment_μB_per_formula_unit": 0.0}, "ground_state": {"method": "r²SCAN", "program": "dft", "energy_above_hull_meV_per_atom": 31}, "notes_on_the_results": {"notes": ["By their coarse meshes of k-points, the list's energies can be several meV off.", "The crystal's relaxation began in space group Pbam with 16 atoms in the primitive cell, and didn't keep that symmetry.", "Spins are parallel out to 7.92 Å, and opposed in all of the Ba2–Ba5 pairs at 8.80 Å and in none of the Ba2–Ba2 pairs at 9.02 Å. DFT often gives a metal weak moments that the real one lacks, so this one's may not be real.", "This is the lowest state found from nine collinear starts. The list's distances and energies, per magnetic atom, are from rougher runs with fewer k-points, on the structure relaxed from parallel spins. With the two compared states relaxed and with the full k-points, this state lies 8.6 meV per magnetic atom below the state whose large Ba spins are parallel. The list leaves out further states, from +124 up. The atoms that count as magnetic here are 2/5 of the Ba."]}}